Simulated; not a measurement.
{"material": "amorphous SiO₂/largely crystalline HfO₂ with an oxide layer of Ba", "family": "dipole layers between amorphous silica and largely crystalline hafnia", "design": {"dopant": "Ba", "codopant": null, "share": 50}, "added_cations_1e14_per_cm2": {"Ba": 7.26}, "method": "Learned potentials made this structure. NEP89 quenched the two films, and PET-MAD relaxed them, and then, with every mass set to 25 u, melted the middle of the stack at 5000 K, held it at 3200 K for 4.5 ps, cooled it to 1400 K in 9 ps and then to 100 K, and relaxed it. r²SCAN at 500 eV (PAW, Γ point, dipole correction) then relaxed it for up to 12 steps, towards 0.12 eV/Å. Atoms tagged 0 stayed where the potentials put them, and those tagged 2 moved as one body. The undoped stacks' and crystalline oxides' values were calculated beforehand in the DFT code, with the same PAW files. A threshold shift is the vacuum step of a blank, which is the same stack with a layer of HfO₂, less this stack's.", "check_against_measurements": "This method missed its check: for six elements, differences between mean shifts were 0.32 V off, where 0.25 was allowed and predicting no change gives 0.44. That supports a large change's direction, and not its size. The other quantities are unchecked. No measured shift was compared for Ba.", "limits": "There is no silicon channel, gate metal or fixed charge, and the layer was put at the interface by hand. The potentials have no explicit long-range electrostatics. PET-MAD's energies favour large dipoles more than r²SCAN's do, so it probably exaggerates differences between layers. The slab's free faces can set its gap. The melt's height is fixed by an assumed volume for each oxide, which the added thickness mostly repeats.", "note": "This is one small glass. Its step scatters from glass to glass by 0.6 to 1.2 V, depending on the layer, so only the mean of many is a prediction. A state's shares are as the DFT code divides it among the atoms, and another division would give other shares.", "zero_of_the_shifts": "The blank only adds HfO₂ to HfO₂, which should shift nothing, yet its vacuum step lies 0.26 ± 0.05 V from that of the stack with no layer, for an unknown cause. So the zero of these shifts is unsure by about that much, and those from the blank were mostly more negative than the measured ones.", "threshold_shift_of_all_cells_V": {"mean": -1.329, "standard_error": 0.079, "cells": 126, "mean_from_the_stack_with_no_layer": -1.066}, "r2SCAN": {"vacuum_step_hafnia_less_silica_eV": 0.452, "slab_gap_eV": 3.358, "highest_filled_state_shares": {"O": 0.96, "Si": 0.0, "Hf": 0.04, "Ba": 0.0}, "lowest_empty_state_shares": {"O": 0.43, "Si": 0.03, "Hf": 0.3, "Ba": 0.24}, "threshold_shift_V": -2.045, "largest_force_left_eV_per_angstrom": 0.109, "dopants": {"Ba": {"effective_coordination_number": 5.22, "oxygen_bond_angstrom": 2.687, "share_of_its_oxygens_on_Si": 0.3, "share_of_its_oxygens_on_Hf": 0.77}}, "Si_O_Si_bridges": 45, "oxygens_on_one_Si": 6, "O_O_bonds": 0}, "structure_from_the_learned_potentials": {"cell_angstrom": [10.5, 10.5, 30.0], "elements": "O O O Si O O Si O O Si Si Si O O Si Si O Si O Si O Si Si Si O O Si O Si O O O Si Si O O Si O O Si O O Si O O O O O O O O O O Si O Si Si O O Si O O O O O O O O Si O O O O O O O Hf Hf Hf Hf Hf Hf O Hf O Hf O O O O Hf O Hf O O O Hf O O Hf O O O O O O Hf Hf O O O O Hf Hf O O O O O O O O O O Hf O O O O O Hf Hf Hf Hf O Hf O Hf O O O O O Hf Ba Ba O Ba Ba O O O Ba Ba O O O O Ba Ba", "tags": "1001000010000011101111011111001000101000010000101111001100011000011101012112222121111112122211222211221111112121212121112122212122112222121212211111111111111111", "positions_angstrom": [[9.919, 10.124, 13.353], [1.394, 6.51, 7.578], [8.62, 4.161, 5.32], [0.502, 6.584, 11.284], [8.257, 10.079, 8.86], [5.277, 7.773, 5.792], [3.845, 8.242, 6.36], [9.301, 0.424, 6.758], [5.013, 8.375, 10.259], [4.896, 7.31, 9.07], [1.675, 0.043, 8.946], [8.517, 4.153, 8.448], [9.757, 8.275, 7.492], [2.667, 0.768, 7.909], [7.954, 10.36, 10.414], [7.039, 2.47, 11.177], [5.64, 2.331, 12.082], [6.628, 7.547, 6.646], [4.276, 6.033, 9.889], [2.659, 0.278, 11.942], [4.024, 2.162, 10.038], [9.284, 8.723, 12.733], [4.367, 3.67, 6.363], [5.437, 9.469, 11.336], [8.243, 1.341, 11.169], [10.013, 5.279, 11.676], [8.372, 5.212, 11.349], [0.038, 7.747, 12.314], [2.022, 5.938, 6.195], [6.277, 7.185, 8.213], [8.643, 9.228, 11.305], [3.202, 4.806, 6.228], [3.911, 0.792, 6.898], [8.727, 9.536, 7.409], [6.519, 2.712, 9.673], [3.847, 7.892, 7.964], [0.809, 10.071, 14.311], [3.892, 2.138, 5.94], [4.679, 3.568, 7.952], [0.535, 7.675, 8.298], [0.061, 2.708, 6.489], [7.838, 3.705, 11.928], [7.195, 4.681, 5.99], [7.486, 8.92, 6.578], [1.434, 8.998, 8.542], [0.747, 5.16, 5.478], [0.902, 1.114, 14.771], [3.81, 9.864, 6.117], [0.16, 7.058, 9.769], [0.768, 8.935, 15.386], [6.345, 10.494, 10.47], [2.873, 1.878, 12.335], [7.202, 4.192, 7.528], [10.064, 4.243, 6.14], [7.494, 6.382, 11.879], [3.71, 5.854, 11.441], [5.148, 2.332, 8.881], [7.341, 6.294, 5.929], [0.371, 0.977, 8.744], [4.077, 2.683, 11.56], [1.914, 0.112, 10.541], [2.702, 7.331, 5.606], [9.688, 4.899, 7.591], [8.979, 2.593, 8.565], [5.714, 4.137, 5.512], [4.577, 6.562, 12.576], [2.074, 6.189, 11.467], [8.27, 4.979, 9.769], [9.943, 1.676, 7.613], [3.803, 4.235, 11.748], [5.21, 1.019, 7.894], [4.155, 10.292, 11.827], [10.034, 0.826, 24.68], [6.163, 9.088, 12.674], [8.644, 4.285, 19.449], [1.285, 3.219, 22.664], [3.037, 4.636, 23.145], [1.284, 1.974, 24.252], [8.29, 7.218, 24.255], [8.708, 3.287, 17.386], [6.537, 4.637, 23.145], [7.995, 2.806, 20.614], [6.8, 6.982, 20.776], [8.454, 8.172, 20.344], [10.256, 7.074, 20.427], [5.06, 2.284, 17.446], [5.24, 6.728, 18.812], [8.296, 8.468, 22.672], [9.803, 1.46, 17.692], [1.286, 5.747, 22.865], [10.037, 9.882, 23.158], [1.288, 8.468, 22.672], [10.345, 0.558, 19.41], [5.175, 4.003, 18.738], [10.04, 8.514, 24.634], [3.036, 8.516, 24.628], [8.286, 1.971, 24.25], [3.034, 3.269, 24.62], [4.191, 3.454, 16.139], [4.765, 3.252, 20.56], [10.035, 3.267, 24.625], [4.785, 0.498, 22.861], [7.244, 2.033, 18.626], [3.154, 4.258, 21.0], [6.582, 9.455, 21.04], [2.992, 7.228, 20.359], [4.925, 7.926, 20.409], [6.374, 7.204, 13.536], [4.788, 5.751, 22.857], [9.78, 2.013, 20.597], [6.534, 3.268, 24.616], [5.447, 7.977, 15.149], [3.034, 9.884, 23.154], [6.881, 5.574, 19.17], [3.041, 6.074, 24.673], [4.888, 9.485, 19.042], [8.288, 0.494, 22.866], [7.267, 4.719, 17.224], [3.548, 0.843, 17.202], [10.082, 9.655, 20.996], [3.036, 0.828, 24.676], [6.495, 4.352, 20.984], [1.284, 0.496, 22.867], [4.783, 3.224, 22.661], [6.535, 9.885, 23.153], [8.292, 9.928, 19.063], [6.538, 6.074, 24.672], [1.283, 9.492, 18.915], [8.292, 3.219, 22.664], [8.288, 5.747, 22.861], [6.432, 0.278, 19.587], [3.023, 0.142, 19.1], [4.784, 1.974, 24.246], [4.789, 7.22, 24.251], [10.036, 6.072, 24.677], [10.037, 4.634, 23.149], [8.158, 7.1, 18.61], [1.288, 7.219, 24.256], [10.346, 4.383, 17.24], [6.539, 8.516, 24.625], [2.948, 9.829, 21.004], [4.787, 8.473, 22.669], [6.533, 0.828, 24.674], [1.35, 8.296, 20.6], [9.001, 6.534, 16.198], [8.437, 0.003, 16.157], [2.03, 9.962, 13.164], [4.37, 10.098, 15.004], [10.051, 2.535, 13.25], [6.428, 1.65, 21.06], [4.54, 1.554, 19.426], [8.353, 8.107, 13.881], [0.874, 4.527, 19.83], [6.361, 3.426, 14.538], [1.637, 1.595, 19.213], [8.685, 2.708, 15.404], [6.946, 5.73, 14.686], [6.149, 1.224, 16.158], [4.633, 6.052, 16.544], [1.612, 2.519, 16.666]]}, "structure_after_r2SCAN": {"cell_angstrom": [10.5, 10.5, 30.0], "elements": "O O O Si O O Si O O Si Si Si O O Si Si O Si O Si O Si Si Si O O Si O Si O O O Si Si O O Si O O Si O O Si O O O O O O O O O O Si O Si Si O O Si O O O O O O O O Si O O O O O O O Hf Hf Hf Hf Hf Hf O Hf O Hf O O O O Hf O Hf O O O Hf O O Hf O O O O O O Hf Hf O O O O Hf Hf O O O O O O O O O O Hf O O O O O Hf Hf Hf Hf O Hf O Hf O O O O O Hf Ba Ba O Ba Ba O O O Ba Ba O O O O Ba Ba", "tags": "1001000010000011101111011111001000101000010000101111001100011000011101012112222121111112122211222211221111112121212121112122212122112222121212211111111111111111", "positions_angstrom": [[10.015, 10.151, 13.269], [1.394, 6.51, 7.578], [8.62, 4.161, 5.32], [0.549, 6.59, 11.275], [8.257, 10.079, 8.86], [5.277, 7.773, 5.792], [3.845, 8.242, 6.36], [9.301, 0.424, 6.758], [4.974, 8.369, 10.255], [4.896, 7.31, 9.07], [1.675, 0.043, 8.946], [8.517, 4.153, 8.448], [9.757, 8.275, 7.492], [2.667, 0.768, 7.909], [7.965, 10.348, 10.421], [7.059, 2.484, 11.168], [5.661, 2.363, 12.073], [6.628, 7.547, 6.646], [4.304, 6.008, 9.86], [2.698, 0.225, 11.942], [4.032, 2.149, 10.035], [9.333, 8.739, 12.719], [4.367, 3.67, 6.363], [5.46, 9.43, 11.338], [8.236, 1.332, 11.155], [10.088, 5.263, 11.645], [8.445, 5.202, 11.344], [0.072, 7.741, 12.304], [2.022, 5.938, 6.195], [6.277, 7.185, 8.213], [8.681, 9.221, 11.288], [3.202, 4.806, 6.228], [3.911, 0.792, 6.898], [8.727, 9.536, 7.409], [6.526, 2.713, 9.661], [3.847, 7.892, 7.964], [0.883, 10.018, 14.252], [3.892, 2.138, 5.94], [4.679, 3.568, 7.952], [0.535, 7.675, 8.298], [0.061, 2.708, 6.489], [7.9, 3.699, 11.899], [7.195, 4.681, 5.99], [7.486, 8.92, 6.578], [1.434, 8.998, 8.542], [0.747, 5.16, 5.478], [1.124, 1.036, 14.713], [3.81, 9.864, 6.117], [0.175, 7.054, 9.76], [0.641, 8.901, 15.322], [6.359, 10.446, 10.458], [2.899, 1.828, 12.348], [7.202, 4.192, 7.528], [10.064, 4.243, 6.14], [7.6, 6.4, 11.849], [3.749, 5.829, 11.422], [5.148, 2.332, 8.881], [7.341, 6.294, 5.929], [0.371, 0.977, 8.744], [4.082, 2.663, 11.564], [1.934, 0.103, 10.537], [2.702, 7.331, 5.606], [9.688, 4.899, 7.591], [8.979, 2.593, 8.565], [5.714, 4.137, 5.512], [4.676, 6.474, 12.538], [2.131, 6.246, 11.445], [8.295, 4.98, 9.762], [9.943, 1.676, 7.613], [3.725, 4.202, 11.708], [5.21, 1.019, 7.894], [4.207, 10.302, 11.804], [10.532, 0.535, 24.666], [6.174, 9.022, 12.668], [9.094, 3.981, 19.374], [1.783, 2.928, 22.65], [3.535, 4.345, 23.131], [1.782, 1.682, 24.238], [8.788, 6.927, 24.241], [9.14, 3.128, 17.343], [7.035, 4.346, 23.13], [8.476, 2.537, 20.613], [7.286, 6.711, 20.786], [8.935, 7.916, 20.354], [10.737, 6.795, 20.432], [5.48, 2.021, 17.442], [5.716, 6.478, 18.843], [8.794, 8.177, 22.658], [10.243, 1.315, 17.697], [1.784, 5.456, 22.85], [10.535, 9.591, 23.144], [1.786, 8.177, 22.658], [10.796, 0.3, 19.373], [5.663, 3.747, 18.735], [10.538, 8.224, 24.62], [3.534, 8.225, 24.614], [8.784, 1.68, 24.236], [3.532, 2.978, 24.606], [4.575, 3.241, 16.186], [5.249, 2.986, 20.55], [10.533, 2.976, 24.611], [5.283, 0.207, 22.847], [7.616, 1.727, 18.476], [3.639, 3.982, 20.98], [7.064, 9.181, 21.012], [3.46, 6.956, 20.342], [5.39, 7.682, 20.42], [6.479, 7.127, 13.551], [5.286, 5.46, 22.843], [10.246, 1.731, 20.587], [7.032, 2.977, 24.602], [5.518, 7.82, 15.139], [3.532, 9.594, 23.14], [7.348, 5.333, 19.191], [3.539, 5.783, 24.659], [5.357, 9.226, 19.017], [8.786, 0.203, 22.852], [7.699, 4.566, 17.174], [3.96, 0.596, 17.197], [10.568, 9.386, 20.972], [3.534, 0.537, 24.662], [6.996, 4.076, 20.972], [1.782, 0.205, 22.853], [5.281, 2.933, 22.647], [7.033, 9.594, 23.139], [8.774, 9.696, 19.051], [7.036, 5.783, 24.658], [1.754, 9.223, 18.884], [8.79, 2.928, 22.65], [8.786, 5.456, 22.847], [6.89, 0.008, 19.562], [3.473, -0.121, 19.095], [5.282, 1.683, 24.232], [5.287, 6.929, 24.237], [10.534, 5.781, 24.663], [10.535, 4.343, 23.135], [8.633, 6.863, 18.618], [1.786, 6.928, 24.242], [10.758, 4.221, 17.085], [7.037, 8.225, 24.611], [3.448, 9.538, 20.981], [5.285, 8.182, 22.655], [7.031, 0.536, 24.66], [1.82, 8.023, 20.586], [9.334, 6.434, 16.18], [8.719, -0.125, 16.217], [2.102, 9.817, 13.117], [4.601, 10.002, 14.919], [10.23, 2.484, 13.236], [6.934, 1.373, 21.023], [4.981, 1.291, 19.439], [8.395, 8.154, 13.87], [1.383, 4.207, 19.87], [6.66, 3.283, 14.563], [2.089, 1.335, 19.207], [8.974, 2.532, 15.367], [7.155, 5.654, 14.632], [6.433, 1.042, 15.994], [5.035, 5.809, 16.626], [2.024, 2.304, 16.663]]}, "run_times": ["melt and quench of 2 cells with the learned potential PET-MAD, 64 runs (160 atoms): 2,282 to 7,462 s each on 4 vCPUs (AMD EPYC, Intel Xeon).", "r²SCAN relaxation, 126 runs (160 atoms): 100 to 864 s each on 16 vCPUs (AMD EPYC, Intel Xeon).", "HSE06 single point, 4 runs (160 atoms): 441 to 710 s each on 16 vCPUs (AMD EPYC, Intel Xeon)."]}